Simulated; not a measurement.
{"formula": "EuZn2", "space_group": "Imma", "property": "Mössbauer parameters", "of": {"nucleus": "151Eu"}, "method": {"name": "r²SCAN", "program": "dft", "known_error": "In our tests its isomer shifts missed 26 measured ones by 1.3 mm/s on average, of a range of 14."}, "notes": ["The parameters are for atoms at rest. Velocities are for the γ ray of 21.54 keV. The coupling is eQVzz, for the ground level's tabulated quadrupole moment Q of +903 mb (Stone, IAEA, INDC(NDS)-0833, 2021).", "The isomer shift is against EuF₃, from the density at the nucleus by a straight line that is fitted to the measured shifts of 26 sites. It spreads the shifts of Eu(II) about half as widely again as they are measured. For Eu(III) it has held only in oxides and a fluoride. Beside Cl and Br, r²SCAN left that ion partly divalent, and its shift 4 mm/s too low. We haven't compared this nucleus's calculated couplings with measured ones.", "Spin–orbit coupling is left out, which can move the gradients at and beside Eu. In our tests it moved some heavy elements' by next to nothing, and Bi's in Bi₂Se₃ by over half.", "The gradients are those of the magnetic state, whose order, uneven filling of the orbitals or slight distortion can give a site a gradient or an asymmetry that the structure's symmetry forbids.", "In a metal, Eu that is really trivalent or of intermediate valence can come out too nearly divalent, with a shift that is several mm/s too low.", "The remaining notes are on the crystal's structure and ground state.", "r²SCAN puts Eu's filled 4f levels too high, which narrows the gap of a compound of divalent Eu or closes it, and its volume can be 5% too small.", "A non-collinear magnetic order, of which none was calculated, may be lower.", "r²SCAN can choose the wrong magnetic order in a metal."], "caution": "The crystal's structure or ground state is in some doubt; see the notes after the results.", "structure": {"cell": {"a": 4.624, "b": 7.508, "c": 7.46}, "sites": [["Eu", "4e", 0, 0.25, 0.0511], ["Zn", "8h", 0, 0.0652, 0.6632]], "relaxed_in": "r²SCAN", "starting_structure": "a calculated one from the Materials Project"}, "values": {"sites": {"Eu": {"isomer_shift_mm_per_s": -6.9, "quadrupole_coupling_mm_per_s": 7.29, "Vzz_1e21_V_per_m2": 5.8, "asymmetry": 0.21, "Vzz_axis": "at 56° to its shortest bond (to Zn)"}}}, "ground_state": {"method": "r²SCAN", "program": "dft", "energy_above_hull_meV_per_atom": 0, "magnetic_order": "antiferromagnetic", "kind_of_order_is_decided_in_this_method": false}, "notes_on_the_results": {"notes": ["No hyperfine field is given, since in our tests at Eu and Gd its contact part was 3 to 8 times the whole measured field.", "The remaining notes are on the crystal's structure and ground state.", "Learned potentials relaxed some other structures of this formula and put them higher, and DFT didn't calculate them, so one may still be lower.", "The magnetic order is undecided, since the lowest states are too close to rank with confidence.", "In its magnetic order, a distortion strains the crystal by up to 0.7% and shifts atoms by up to 0.01 Å, which is averaged out in the structure that is given."]}, "run_times": {"this_property": ["r²SCAN single point with electric field gradients, 2 runs (12 atoms, spin-polarised): 90 s (420 k-points) and 4.0 min (847 k-points) on 16 vCPUs (AMD EPYC)."]}}